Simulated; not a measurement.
{"formula": "MgBe2S3", "space_group": "Cc", "property": "point defect", "of": {"defect": "interstitial S"}, "method": {"name": "r²SCAN supercell at one k-point, searched from several starting structures in PBEsol, corrected for its size, and set against HSE06's band edges", "program": "VASP 6.6.1, with our DFT code for the band edges and the permittivity, and pydefect 0.10.1 for the correction", "known_error": "This sort of defect wasn't checked systematically, but donors' levels deeper than 0.1 eV were 0.4 eV from measured ones on average, and anion vacancies' 0.6 eV; formation energies were 0.5 eV off for Schottky and Frenkel pairs, nearly all in halides, and a like calculation of neutral oxygen vacancies was 0.8 eV off."}, "notes": ["Charges from +4 to −2 were calculated, in a supercell of 48 atoms whose images lie 9.5 Å apart. There, at one mean-value k-point, away from Γ, VASP relaxed 23 defect structures with PBEsol, and then, with r²SCAN, the best at each charge that the defect held. A relaxation stops, often at its first step in the second functional, once it is predicted to gain under 4 meV more in the first or 8 meV in the second, and that gain is counted. One that runs out of steps may have up to 50 meV left. The size correction (after Kumagai and Oba) uses a static permittivity of 7.2 to 7.5 by axis.", "Each charge's spin was chosen at a k-point that splits degenerate levels, and in PBEsol unless another came close there, so a higher one may be the true one. Only its likeliest places were calculated, so a lower one may have been missed. Only the nearest neighbours are listed, so longer bonds may be left out.", "The remaining notes are on the crystal's structure and ground state.", "The gap in r²SCAN is typically 20 to 30% too narrow, by our tests."], "caution": "Some of these results are doubtful; see the notes after them.", "structure": {"cell": {"a": 6.264, "b": 10.977, "c": 6.203, "beta": 108.31}, "sites": [["Mg", "4a", 0, 0.0883, 0], ["Be", "4a", 0.0028, 0.4168, 0.994], ["Be", "4a", 0.4956, 0.243, 0.9931], ["S", "4a", 0.3538, 0.3978, 0.0944], ["S", "4a", 0.3583, 0.2302, 0.627], ["S", "4a", 0.4072, 0.0803, 0.1303]], "relaxed_in": "r²SCAN", "starting_structure": "a calculated one from the Alexandria database"}, "values": {"stable_charges": null, "transition_levels": null, "formation_energy_with_fermi_level_at_valence_band_top_eV": null, "formation_energy_with_fermi_level_in_mid_gap_eV": null}, "ground_state": {"method": "r²SCAN", "program": "our DFT code", "energy_above_hull_meV_per_atom": 66, "magnetic_order": "none"}, "notes_on_the_results": {"notes": ["The band edges are HSE06's, by our DFT code, 4.1 eV apart. Aligned by the mean electrostatic potential, HSE06's valence-band top lies 0.44 eV below r²SCAN's, and its conduction-band bottom 0.06 eV above r²SCAN's, whose gap is 3.61 eV with the supercell's settings. Unless it is said below, a deep level stays put while those edges move, so its depth changes by that edge's shift.", "The defect's levels aren't settled, since at a charge of +4 the whole cell rearranged. Started from the same rearrangement, the perfect supercell gains nothing that matters in PBEsol, so the rearrangement is the defect's own, and reaches too far for this cell.", "The study goes on without counting those runs of the defect, so none of the numbers below is settled. As the Fermi level rises through the gap, the defect's charge goes from +2 to +1, then 0, then −1, then −2. (+2/+1) lies 0.38 eV above the valence-band top and 3.74 eV below the conduction-band bottom. (+1/0) lies 0.95 eV above the valence-band top and 3.17 eV below the conduction-band bottom. (0/−1) lies 3.17 eV above the valence-band top and 0.94 eV below the conduction-band bottom. (−1/−2) lies 3.33 eV above the valence-band top and 0.79 eV below the conduction-band bottom: its hole traps itself on a pair of S that were 2.73 Å apart. That comes from the closed shell's own orbital, counted from the band edge, which avoids the self-interaction that spreads such a carrier. This level moves with that edge, so HSE06's shift is no part of its depth.", "At a charge of −2, it has 2 Be at 2.02 Å and 2 Mg at 2.28 to 2.64 Å, and 2 S atoms have moved 0.7 to 0.9 Å away from it. At a charge of 0, it has 1 Be at 1.96 Å, 1 S at 2.05 Å and 1 Mg at 2.44 Å, and one S atom has moved 0.9 Å away from it. At a charge of +1, with one unpaired electron and 46% of the atoms' spin on one S, it has 1 Be at 1.99 Å, 1 S at 2.02 Å and 1 Mg at 2.49 Å, and one S atom has moved 0.8 Å away from it. At a charge of +2, it has 2 S at 2.12 Å and 1 Mg at 2.53 Å, and one Mg atom has moved 1.6 Å away from it. At a charge of −1 the defect has the trapped hole. It is shared by two S, which close from 2.73 to 2.51 Å and hold 40% and 31% of its orbital.", "Formation energy, not settled: 2.49 eV with the Fermi level in mid-gap (1.16 eV at the valence-band top and 0.76 eV at the conduction-band bottom), under the conditions of growth that favour the defect most, with a chemical potential, counted from the element at 0 K, of 0.00 eV for S, in equilibrium with elemental S. Under the conditions that favour it least, it costs 2.44 eV more. These energies put the crystal 66 meV per atom above its competing phases of other formulas, so it is taken as level with them, which narrows the chemical potentials' range or fixes them.", "At a charge of +1 the defect can capture an electron from the conduction-band bottom, which frees 3.17 eV. Its luminescence isn't settled, since its levels aren't, so these numbers are only for information. The atoms then move, by 2.3 amu^½ Å in mass-weighted distance, and give 0.50 eV to phonons, so the emission peaks at 2.66 eV. Of that relaxation, 0.17 eV is the correction for the cell's size, mostly for the ions' polarisation beyond it. The motion and its forces are only those within the cell. By the forces that set off that motion, the phonons' mean energy is 48 meV, and so the Huang–Rhys factor is 10. That makes the band 0.37 eV wide at half its height in the cold, and 0.43 eV at 300 K. The two states' parabolas cross 3.5 eV up, which is the classical barrier to capture without light. Any error in HSE06's gap passes into these energies.", "At a charge of +4 at least one starting structure didn't settle, or rearranged the whole cell, and is left out.", "These further numbers aren't settled. Another state at a charge of +4 isn't counted, since the whole cell rearranged. If it is counted, then by r²SCAN's own states, at +4, +3, +2, +1, 0, −1 and −2, without the trapped one, the uncounted state at a charge of +4 misses being stable by 1.43 eV."]}, "run_times": {"this_property": ["Our DFT code, r²SCAN single point (12 atoms, 60 k-points): 6 s on 4 vCPUs (AMD EPYC).", "Our DFT code, HSE06 single point with band energies (12 atoms, 3×3×3 k-mesh, bands at 2 k-points): 29 s on 16 vCPUs (AMD EPYC).", "Our DFT code, r²SCAN single point with band energies (12 atoms, 108 k-points, bands at 4 k-points): 7 s on 16 vCPUs (Intel Xeon).", "Our DFT code, r²SCAN DFPT Γ-point phonons, permittivity and Born charges with their ground state (12 atoms, 60 k-points, further k-points of its own for the field's response): 31 s on 16 vCPUs (Intel Xeon).", "pydefect, finite-size charge corrections, 36 runs: 2 to 4 s each on 4 vCPUs, summing to 78 s.", "Its runs, timed or not, include those on the perfect crystal, and any on an element, but not those behind its hull of competing phases."]}}